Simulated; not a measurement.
{"material": "amorphous Hf₅₇Al₂₄Mg₁₉ oxide", "nominal_atomic_percent": {"Al": 8.92, "Hf": 21.19, "Mg": 7.06, "O": 62.83}, "how_its_cells_were_made": "The learned potential PET-MAD-S 1.6 cooled 6 melts of about 100 atoms (starting temperature 3900 to 4400 K) at 87 to 97 K/ps, with its pressure corrected to DFT's, to 45% of their starting temperature, and then to 300 K in a few ps. VASP, in r²SCAN+rVV10 without spin, then relaxed each glass's atoms and volume at 0 K. Springs kept the hot anions from pairing. So fast a quench leaves more disorder than a real glass has, and the composition may really crystallise or unmix.", "cell": "Number 3 of 6. One cell's values scatter about the glass's.", "atoms_in_the_cell": {"Al": 8, "Hf": 21, "Mg": 7, "O": 61}, "structure": {"method": "A learned potential's quench, last relaxed in r²SCAN+rVV10 by our DFT code.", "cubic_cell_side_angstrom": 10.417, "positions_angstrom": {"Al": [[6.21, 2.12, 2.2], [2.09, 0.77, 5.08], [8.08, 9.72, 2.14], [9.72, 3.53, 0.55], [3.58, 10.28, 1.92], [7.73, 1.24, 10.38], [6.33, 4.67, 7.05], [0.18, 1.2, 7.48]], "Hf": [[2.68, 8.06, 10.37], [4.97, 4.58, 0.12], [0.59, 0.07, 0.51], [6.92, 1.06, 7.55], [9.13, 8.83, 8.84], [8.76, 9.89, 5.37], [8.27, 6.32, 1.28], [0.61, 8.17, 2.98], [3.72, 8.05, 4.69], [6.49, 7.77, 7.18], [7.87, 2.68, 5.25], [5.81, 5.05, 4.26], [5.77, 7.8, 0.07], [0.29, 6.12, 9.56], [3.71, 6.05, 7.59], [2.06, 2.61, 10.12], [1.66, 8.62, 7.43], [3.21, 2.77, 3.03], [3.78, 2.67, 6.81], [0.8, 4.39, 5.91], [10.41, 2.44, 3.25]], "Mg": [[2.76, 5.77, 2.12], [5.02, 0.22, 5.18], [9.06, 6.25, 6.59], [8.46, 4.14, 8.59], [6.98, 7.68, 3.88], [9.13, 5.27, 3.87], [4.29, 0.42, 9.12]], "O": [[0.82, 4.16, 10.08], [5.35, 6.1, 6.3], [9.69, 3.5, 4.88], [4.87, 7.38, 8.65], [1.41, 1.89, 6.35], [6.84, 0.92, 5.48], [7.79, 9.61, 7.29], [5.15, 6.94, 3.83], [7.62, 9.46, 3.78], [10.13, 4.64, 7.58], [2.65, 4.41, 6.87], [9.1, 1.22, 4.14], [4.15, 4.47, 3.3], [2.72, 7.21, 6.3], [3.49, 2.33, 8.83], [3.95, 9.69, 3.57], [2.61, 0.97, 0.75], [1.57, 3.73, 3.8], [0.02, 9.09, 4.61], [1.98, 9.21, 1.61], [7.94, 7.68, 5.69], [5.22, 3.67, 5.92], [2.48, 9.68, 5.83], [9.61, 6.86, 2.7], [8.58, 2.66, 9.91], [4.41, 9.29, 0.59], [7.46, 5.84, 7.82], [6.06, 3.16, 0.81], [7.14, 8.28, 9.13], [9.02, 5.07, 10.29], [6.67, 3.05, 3.61], [0.04, 5.98, 5.2], [4.91, 0.97, 7.19], [9.31, 7.45, 10.33], [2.31, 7.18, 3.46], [3.03, 9.35, 8.67], [8.98, 1.48, 6.79], [1.36, 6.68, 0.83], [7.24, 8.25, 1.5], [9.0, 0.02, 10.06], [7.39, 0.89, 1.66], [10.21, 7.35, 7.85], [0.79, 1.37, 9.11], [7.53, 4.74, 5.47], [6.45, 5.91, 0.39], [6.32, 0.77, 9.44], [5.27, 8.8, 5.93], [1.63, 1.16, 3.41], [2.18, 6.75, 8.77], [0.01, 9.86, 7.25], [3.61, 1.78, 4.94], [4.97, 4.57, 8.52], [0.27, 2.08, 1.19], [9.84, 9.65, 1.96], [9.42, 4.0, 2.25], [7.19, 3.09, 7.42], [3.19, 3.8, 1.06], [4.61, 1.4, 2.36], [4.02, 6.54, 0.65], [7.32, 5.82, 3.09], [0.81, 8.96, 9.61]]}}, "density": {"method": "The volume that VASP's r²SCAN+rVV10 gave after the learned potential's quench.", "known_error": "It was 4% from the measured density (root mean square) in 45 oxide glasses and dense films.", "g_per_cm3": 7.51}, "thermal_conductivity": {"method": "Calculated by the harmonic theory of Allen and Feldman, in r²SCAN+rVV10 without spin, by our plane-wave PAW DFT code. That relaxed the cell's atoms again at its volume, to 0.003 eV/Å, and found its force constants by perturbation theory, at 500 eV and Γ. They were interpolated to 4×4×4 wavevectors, with the long-ranged forces of the Born charges. A mode's diffusivity sums its couplings to the others by the heat flux, and we gave that sum's delta function a Gaussian's standard deviation of 1.3 meV, which is four spacings of the lower half of the modes. The modes have Bose–Einstein statistics, and the structure is frozen at every temperature. Anharmonicity, the long free paths of sound waves, any electrons' heat and a film's interfaces are left out.", "known_error": "It usually reads low, and it failed its check on films. For about 55 bulk oxide glasses at room temperature, it gave a median 0.8 of the measured value, and 0.65 to 1.1 for eight in ten. About a quarter of those were measured as diffusivities, which we multiplied by our own heat capacities. For 19 oxide and nitride films the median was 0.8 too, but that range was 0.5 to 1.6, and it predicted the changes between one laboratory's films no better than assuming none. In–Zn and In–Ga–Zn oxides read 0.45 to 0.75, and no oxide of Hf or Zr could be checked. Other temperatures are nearly unchecked, and the cold values can be much lower still, as Si₃N₄'s was at 100 K.", "at_300_k_w_per_m_k": 0.859, "along_x_y_and_z_at_300_k_w_per_m_k": [0.907, 0.829, 0.841], "by_temperature_w_per_m_k": {"100 K": 0.383, "150 K": 0.554, "200 K": 0.688, "250 K": 0.787, "300 K": 0.859, "400 K": 0.95, "500 K": 1.0, "600 K": 1.03}}, "dielectric_response": {"method": "Perturbation theory in r²SCAN+rVV10 by our DFT code, on a shifted 2×2×2 mesh, with the ions' part from the harmonic modes at Γ. One soft mode can dominate that part in a cell.", "known_error": "These weren't themselves checked against measurements. In 356 oxide cells both constants were a median 2% above those of a method in VASP, whose static constant erred by about 25% against measured oxides. That one was 1.6 to 1.8 times too high for five of nine films with much La or Zr, and only 0.4 to 0.6 of the four highest measured constants, those of Nb₂O₅, SrTa₂O₆, LaLuO₃ and a bismuth borate.", "electronic_dielectric_constant": 3.86, "static_dielectric_constant": 16.0, "mean_born_charges_e": {"Al": 2.99, "Hf": 4.79, "Mg": 2.16, "O": -2.29}}, "run_times": ["r²SCAN+rVV10 relaxation, perturbation theory with a field and Allen–Feldman sums in our DFT code (97 atoms): 757 s on 16 vCPUs (AMD EPYC)."]}